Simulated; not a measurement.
{"formula": "CsTlAsH", "space_group": "P3m1", "property": "relaxed structure and formation energy", "method": {"name": "r²SCAN+rVV10", "program": "dft"}, "notes": ["The values with spin–orbit coupling rest on a further run, with no atom moved. All the others leave it out.", "The hull is built from a list of measured and predicted phases of these elements, in the same method. Most of those were relaxed by a learned potential and then loosely by DFT, which in a few left the potential's cell as it was.", "Without spin–orbit coupling, which lowers free atoms of Tl, Pb, Bi and Po, the cohesive energy is too high.", "The formation energy leaves out zero-point energy, which matters with so much hydrogen.", "The formation energy is relative to bcc Cs, hcp Tl, grey As and H₂ molecules.", "Our list of phases has no other structure of this formula, so none was compared.", "Without spin–orbit coupling, a narrow gap in r²SCAN+rVV10 of a compound of Sb, Te, Hg or Tl can be too wide as well as too narrow."], "structure": {"cell": {"a": 4.824, "c": 6.148}, "sites": [["Cs", "1a", 0, 0, 0], ["Tl", "1b", "1/3", "2/3", 0.4344], ["As", "1c", "2/3", "1/3", 0.6178], ["H", "1c", "2/3", "1/3", 0.8695]], "relaxed_in": "r²SCAN+rVV10", "before_relaxation": {"source": "a calculated one from the Alexandria database", "space_group": "P3m1", "cell": {"a": 4.914, "c": 6.311}, "sites": [["Cs", "1a", 0, 0, 0], ["Tl", "1b", "1/3", "2/3", 0.4504], ["As", "1c", "2/3", "1/3", 0.6301], ["H", "1c", "2/3", "1/3", 0.8799]]}}, "values": {"formation_energy_eV_per_atom": -0.266, "energy_above_hull_meV_per_atom": 70, "cohesive_energy_eV_per_atom": 2.4, "band_gap_eV": 1.03, "gap_is_direct": false, "least_direct_gap_eV": 1.4, "density_g_per_cm3": 5.54, "volume_Å3_per_atom": 30.97, "magnetic_order": "none", "formation_energy_with_spin_orbit_eV_per_atom": -0.259, "band_gap_with_spin_orbit_eV": 0.99, "least_direct_gap_with_spin_orbit_eV": 1.22, "dimensions_of_bonding": 3, "is_polar": true, "nearest_neighbours_Å": {"As–H": 1.55, "Cs–H": 2.9, "Tl–As": 3.0}, "neighbours": {"Cs": "3 H at 2.90 Å, 3 As at 3.64 Å and 3 Tl at 3.86 Å", "Tl": "3 As at 3.00 Å and 3 Cs at 3.86 Å", "As": "1 H at 1.55 Å, 3 Tl at 3.00 Å and 3 Cs at 3.64 Å", "H": "1 As at 1.55 Å and 3 Cs at 2.90 Å"}, "lowest_mixture_of_other_formulas": [{"formula": "CsAsH2", "space_group": "Amm2", "share_of_atoms": 0.5, "formation_energy_eV_per_atom": -0.346, "structure_is_from": "our own calculations"}, {"formula": "CsTl2As", "space_group": "P2_1/m", "share_of_atoms": 0.5, "formation_energy_eV_per_atom": -0.328, "structure_is_by_analogy": true}], "energy_above_that_mixture_meV_per_atom": 70}, "notes_on_the_results": {"notes": ["DFT reaches this structure both by itself and after a learned potential has taken the relaxation's first steps. No distortion of lower symmetry was looked for, except any that an order of spins or orbitals brings, so the crystal may be unstable against one.", "No moments survive from a start with parallel spins.", "The band gap is indirect, from H to A. The least direct gap lies at A."], "on_the_method": {"known_error": "On compounds with a large volume per atom in our tests, it missed measured formation enthalpies by 0.06 eV per atom and volumes by 1.7% on average. Its competing phases and elements may have used any of our builds. Put on one zero, their energies agreed within 0.13 meV per atom in nine of ten, but about one magnetic run in fifty ended in another state."}}, "run_times": {"relaxation_and_ground_state": ["The learned potential PET-MAD, first guess at the structure, which DFT may not use (4 atoms): 15 s on 4 vCPUs (AMD EPYC).", "r²SCAN+rVV10 single point, 4 runs (4 atoms): from 8 s to 16 s (both of those: 100 k-points, spin-polarised) on 4 vCPUs (Intel Xeon), summing to 43 s.", "r²SCAN+rVV10 relaxation, 2 runs (4 atoms): 10 s (4×4×4 k-mesh, 6 steps) and 24 s (100 k-points, 7 steps) on 4 vCPUs (Intel Xeon).", "r²SCAN+rVV10 single point with band energies, 2 runs (4 atoms, 100 k-points): 8 s (bands at 24 k-points) and 21 s (bands at 85 k-points) on 4 vCPUs (Intel Xeon).", "r²SCAN+rVV10+SOC single point with band energies (4 atoms, 4×4×4 k-mesh, bands at 10 k-points): 10 s on 4 vCPUs (Intel Xeon).", "Together these used 8.7 vCPU-minutes."]}}